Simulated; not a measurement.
{"molecule": "Sn(CH2SiMe3)Cl3", "what": "The cross section and rate for the ionisation of trichloro(trimethylsilylmethyl)tin by electrons, with its polarisability, in the gas", "formula": "C4H11Cl3SiSn", "ligands": {"CH2SiMe3": "trimethylsilylmethyl"}, "about": "Each species is calculated as one molecule in vacuum, in its lowest form found. Molecules are chosen to fill series, and some have never been made.", "series": ["The ions of M(CH2SiMe3)Cl3, in the gas", "The ions of SnCl3X, in the gas"], "method": {"structure": "The lowest form found of the neutral, a singlet, from starts that the learned potential OrbMol-v2 proposed. It was relaxed in ωB97X-D3(BJ), in PySCF.", "cross_section": "The binary-encounter-Bethe (BEB) model of Kim and Rudd (Phys. Rev. A 50, 3954), a formula with no fitted constant, on the binding and kinetic energies of Hartree–Fock orbitals from PySCF 2.15.1. Those are in def2-TZVP. The level with the largest share (94%) of the orbital that ωB97X-D3(BJ)'s ion lacks is moved to ωB97M-V's vertical ionisation energy, as is any that lies above that, and the others keep Hartree–Fock's energies, which are often too deep. The rates depend strongly on those levels, so they're rougher than the peak. It's the total over all the ions that a collision gives, but leaves out excitation followed by autoionisation. Orbitals of like energies are listed together. Atoms beyond Ne have that basis uncontracted, and SBKJC core potentials, after Huo and Kim (Chem. Phys. Lett. 319, 576). Ionisation from those cores is left out.", "on_G₀W₀'s_levels": "The same sum, on ωB97X-D3(BJ)'s orbitals in that basis, with their binding energies from PySCF's G₀W₀ (density-fitted, by analytic continuation), and with no level moved. Each estimates a band of the photoelectron spectrum, without spin–orbit coupling, though beyond about 20 eV a real band often breaks up into satellites. Levels that DFT puts deeper than 40 eV only keep DFT's energies, and are marked so. A level's make-up is Löwdin's, in the free atoms' orbitals.", "dipole_and_polarisability": "ωB97M-V without its VV10 term, in PySCF, with all electrons in x2c-TZVPPall and diffuse functions. The polarisability is the electronic part alone, from the dipole in small static fields."}, "checks_against_measurements": ["On 13 measured peak cross sections of main-group molecules (etchants, CO2 and halides of Si, Ga, Ge and Sn), BEB on Hartree–Fock's levels is off by a mean of 1.54 Å² (20.6%), and it misses the limits that were set beforehand (20% in values, 50% in their differences, and 85% of those with the right sign). Its mean signed error is -9.8%, and its largest is 3.71 Å². Its differences between related molecules are 38% off, and 10 of the 11 that are clearly not zero have the right sign. On those 13, BEB on G₀W₀'s levels is off by 22.7%, and misses the limits too. On 7 more (alcohols, oxides of nitrogen and C2H2), which are too few to judge, the two are off by 12.5% and 20.6%, or 16.1% and 19.5% with a rough value for SiMe4.", "The rates, and the cross sections away from the peak, aren't checked.", "On 240 measured photoelectron bands up to 20 eV, of 50 small closed-shell molecules with no metal (matched in order), G₀W₀ is off by a mean of 0.24 eV (1.6%) and at most 1.0 eV, which passes the limit of 3% that was set beforehand. On 58 measured first bands of closed shells, many with heavy atoms, G₀W₀ is off by a mean of 0.15 eV (1.3%) and at most 0.5 eV, which passes the limit of 3% that was set beforehand. Radicals' aren't checked.", "On 16 measured polarisabilities (of hydrides, halides, three metallocenes and OsO4), ωB97M-V is off by a mean of 0.31 Å³ (3.6%), which passes the limit of 6% that was set beforehand, as do its trends. It had no case like this one, so this counts as unchecked."], "vertical_ionisation_energy_eV": {"ωB97M-V": 10.41, "PBE0-D3(BJ)": 9.98, "r²SCAN-D4": 9.68, "B2GP-PLYP-D3(BJ)": 10.33}, "Hartree–Fock_orbitals_[binding_eV,kinetic_eV,electrons]": [[11.4, 27.5, 2, "moved to the ionisation energy"], [12.2, 28.4, 4], [12.5, 24.0, 6], [13.0, 23.7, 6], [13.9, 22.3, 2], [14.3, 21.7, 4], [14.9, 26.1, 4], [15.1, 24.9, 2], [15.6, 23.8, 4], [16.0, 22.4, 2], [16.5, 23.5, 2], [17.6, 20.7, 2], [18.0, 16.8, 2], [25.5, 32.7, 6], [27.1, 26.9, 2], [29.3, 14.6, 4], [30.0, 13.0, 2], [305.3, 435.9, 8]], "BEB_cross_section_Å²": {"12 eV": 0.211, "15 eV": 2.45, "20 eV": 8.78, "30 eV": 17.6, "50 eV": 24.7, "70 eV": 25.9, "100 eV": 25.0, "200 eV": 19.3, "500 eV": 11.1, "1000 eV": 6.66}, "its_peak": {"eV": 71, "Å²": 25.9}, "BEB_rate_coefficient_for_Maxwellian_electrons_m³_per_s": {"kT = 2 eV": {"value": 3.5e-16, "with_the_methods'_highest_and_lowest_ionisation_energies": [3.5e-16, 4.1e-16]}, "kT = 3 eV": {"value": 3.7e-15, "with_the_methods'_highest_and_lowest_ionisation_energies": [3.7e-15, 4e-15]}, "kT = 5 eV": {"value": 2.9e-14, "with_the_methods'_highest_and_lowest_ionisation_energies": [2.9e-14, 3.1e-14]}, "kT = 10 eV": {"value": 1.7e-13, "with_the_methods'_highest_and_lowest_ionisation_energies": [1.7e-13, 1.7e-13]}}, "on_G₀W₀'s_levels": {"G₀W₀_levels_[binding_eV,kinetic_eV,electrons,make-up]": [[10.7, 28.5, 2, "54% C 2p, 30% Cl 3p"], [11.3, 28.9, 4, "62% C 2p"], [11.7, 24.3, 6, "94% Cl 3p"], [12.1, 23.9, 6, "79% Cl 3p"], [13.0, 23.3, 2, "37% Cl 3p, 34% C 2p"], [13.4, 22.5, 4, "69% Cl 3p"], [14.0, 26.2, 4, "54% C 2p, 36% H 1s"], [14.3, 25.1, 2, "56% C 2p, 33% H 1s"], [14.7, 23.9, 4, "57% C 2p, 32% H 1s"], [15.0, 22.3, 2, "55% C 2p, 27% H 1s"], [15.3, 23.6, 2, "58% C 2p, 31% H 1s"], [16.1, 21.2, 2, "57% C 2p"], [16.7, 16.8, 2, "40% Cl 3p, 28% Sn 5s"], [22.4, 33.4, 6, "51% C 2s, 35% H 1s"], [23.5, 26.9, 2, "47% C 2s, 27% H 1s"], [24.6, 14.7, 4, "89% Cl 3s"], [25.4, 12.9, 2, "79% Cl 3s"], [279.4, 435.5, 8, "99% C 1s", "DFT's"]], "BEB_cross_section_Å²": {"12 eV": 0.372, "15 eV": 3.78, "20 eV": 11.1, "30 eV": 21.0, "50 eV": 28.3, "70 eV": 29.3, "100 eV": 27.9, "200 eV": 21.4, "500 eV": 12.2, "1000 eV": 7.27}, "its_peak": {"eV": 68, "Å²": 29.3}, "BEB_rate_coefficient_for_Maxwellian_electrons_m³_per_s": {"kT = 2 eV": 5.1e-16, "kT = 3 eV": 5.1e-15, "kT = 5 eV": 3.8e-14, "kT = 10 eV": 2.1e-13}, "agreement": "Its first level, at 10.74 eV, is 3% above ωB97M-V's vertical ionisation energy. Its peak is 13% above that on Hartree–Fock's levels, and its rate at kT = 3 eV is 37% above theirs."}, "in_ωB97M-V": {"dipole_moment_D": 4.05, "mean_polarisability_Å³": 22.8}, "atoms_in_ωB97X-D3(BJ)_Å": "Sn 0.000 0.000 0.000; C 3.454 0.413 -0.833; Si 3.003 -1.363 -0.463; C 4.370 -2.188 0.510; C 2.663 -2.306 -2.038; C 1.444 -1.384 0.603; H 3.558 1.005 0.090; H 4.414 0.457 -1.372; H 2.700 0.906 -1.468; H 4.583 -1.639 1.441; H 4.100 -3.222 0.779; H 5.300 -2.226 -0.080; H 1.839 -1.851 -2.610; H 3.556 -2.314 -2.683; H 2.395 -3.353 -1.823; H 1.679 -1.109 1.644; H 0.966 -2.375 0.609; Cl -2.113 -0.536 0.740; Cl 0.460 2.101 0.816; Cl -0.218 0.244 -2.280", "run_times": ["ωB97X-D3(BJ) relaxations of a neutral species, with its vibrations, and its single points in four functionals and with spin–orbit coupling, and its ions at that structure, its Hartree–Fock orbitals and its dipole in small fields, in PySCF (20 atoms): 1,155 s on 16 vCPUs (AMD EPYC).", "ωB97X-D3(BJ) single points of a neutral and its cation, with the neutral's Hartree–Fock orbitals and G0W0 levels, in PySCF (20 atoms): 200 s on 16 vCPUs (Intel Xeon)."]}